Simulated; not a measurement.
{"formula": "Tl2BaFe3F12", "space_group": "C2/m", "property": "refractive index and optical absorption", "method": {"name": "r²SCAN+U by independent particles, moved to HSE06's gap, without excitons, local fields, phonons or spin–orbit coupling", "program": "dft", "known_error": "We have no test on magnets, and in our tests on 54 other crystals with direct gaps over 1.2 eV, it missed the refractive index measured below the gap by 3% on average."}, "notes": ["In a magnet one shift for all transitions is crude, and those within an ion's own shell, which colour many such crystals, are missing. If p, d or f levels of Tl form a band edge, spin–orbit coupling mixes them, which can brighten a weak or forbidden transition, though not one that parity forbids, and can shrink the spread between polarisations.", "The onsets share the error of HSE06's gap. In our tests on 44 magnetic insulators of 3d metals, HSE06 missed the measured gap, mostly an edge of absorption, by 0.7 eV on average, and was usually too wide.", "Coordinates of k are in the reciprocal axes of the conventional cell.", "The remaining notes are on the crystal's structure and ground state.", "In our tests on five chlorides and bromides, the gap in r²SCAN with a U was up to 1.5 eV too narrow. We have tested no fluoride, whose gap may be several eV too narrow.", "r²SCAN+U can choose the wrong magnetic order, or give one to a crystal that really has none.", "With a U, an order of the d orbitals can distort a crystal far more than it really does."], "caution": "The crystal's structure or ground state is in some doubt; see the notes after the results.", "values": {"refractive_index_at_long_wavelengths": 1.71, "electronic_permittivity": 2.93, "refractive_index_at_589_nm": 1.68, "refractive_index_at_589_nm_by_polarisation": {"at 50° from b": 1.62, "at 40° from b": 1.69, "at 19° from a": 1.73}, "birefringence_at_long_wavelengths": 0.134, "birefringence_at_589_nm": 0.111, "abbe_number": null, "onset_of_direct_absorption_at_1_per_μm_eV": 1.22, "onset_above_band_gap_eV": 0.0, "onset_of_direct_absorption_at_10_per_μm_eV": 1.28, "direct_absorption_at_589_nm_per_μm": 0, "efficiency_of_an_ideal_solar_cell_0.5_μm_thick_by_direct_absorption_percent": 7.3}, "structure": {"cell": {"a": 12.295, "b": 7.59, "c": 7.238, "beta": 120.76}, "sites": [["Tl", "4i", 0.3712, 0, 0.6007], ["Ba", "2a", 0, 0, 0], ["Fe", "2c", 0, 0, 0.5], ["Fe", "4e", 0.25, 0.25, 0], ["F", "4i", 0.1343, 0, 0.4309], ["F", "4i", 0.2691, 0, 0.0907], ["F", "8j", 0.0881, 0.1895, 0.7523], ["F", "8j", 0.1609, 0.2822, 0.1501]], "relaxed_in": "r²SCAN+U (U = 2.5 eV on Fe)", "starting_structure": "a calculated one from the Alexandria database"}, "ground_state": {"method": "r²SCAN+U", "program": "dft", "energy_above_hull_meV_per_atom": 8, "magnetic_order": "ferrimagnetic", "kind_of_order_is_decided_in_this_method": false}, "notes_on_the_results": {"notes": ["Every transition is moved up by 0.58 eV, which makes the least direct gap 1.22 eV, as in HSE06. That is also its band gap.", "The transition across r²SCAN+U's least direct gap, at the zone-boundary point k = (0.5, 0.5, −0.5), is weak: its Kane energy 2|p|²/m is 0.04 eV, as a mean over polarisations. No transition at that point up to 3.0 eV higher has a mean Kane energy of 1 eV. But absorption is strong just above that gap, so the transition across the least direct gap doesn't describe the edge.", "Some polarisation reaches 1 per μm at 1.22 eV, but from 1.38 to 2.29 eV none does, and only at 3.80 eV do they all. The first polarisation lies at 57° from c and the last at 22° from b, 42° apart. In between, the strongest absorption falls back to 0.00 per μm, at 1.74 eV.", "Up to 8 eV, the mean ε₂, smoothed by 0.1 eV, has peaks of 1.1 at 1.3 eV, 0.60 at 5.1 eV, 1.6 at 6.0 eV and 3.8 at 7.4 eV.", "The mean index rises by 0.0770 from 656 to 486 nm, for an Abbe number of 8.8, which doesn't count, since the crystal absorbs at or near those wavelengths.", "The mean indices, the absorption, its onsets and the efficiency are from n and k averaged over the three principal polarisations, whose permittivities are the eigenvalues of the complex tensor. The electronic permittivity is the mean of those eigenvalues in the static limit, and so needn't be the mean index squared.", "Sunlight (AM1.5G) offers 39.2 mA/cm² above the band gap of 1.22 eV, of which a film 500 nm thick on a mirror, with no reflection at its front, absorbs 9.0. With only the radiative loss of a perfect absorber with that gap, a film's efficiency would be 7.3%.", "The remaining notes are on the crystal's structure and ground state.", "The crystal's relaxation began in space group R-3m with 18 atoms in the primitive cell, and didn't keep that symmetry.", "The magnetic order is undecided, since the lowest states are too close to rank with confidence."]}, "run_times": {"this_property": ["HSE06 single point with band energies (18 atoms, 3×3×3 k-mesh, bands at 7 k-points, spin-polarised): 1.7 min on 16 vCPUs (Intel Xeon).", "r²SCAN+U single point with independent-particle optics (18 atoms, 144 k-points, 36-point k-mesh for the optics, 166 bands, k·p interpolation between the k-points, spin-polarised): 2.3 min on 16 vCPUs (Intel Xeon).", "r²SCAN+U single point with independent-particle optics (18 atoms, 144 k-points, 1 k-point for the optics, 45 empty bands, spin-polarised): 3.4 min on 16 vCPUs (Intel Xeon).", "Together these used 2.0 vCPU-hours."]}}